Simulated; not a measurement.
{"formula": "Cd2SnO4", "space_group": "Pbam", "property": "effective masses", "method": {"name": "r²SCAN without spin–orbit coupling or phonons, as the bare bands' conductivity masses, averaged over each edge's carriers at 300 K", "program": "The DFT code and BoltzTraP2 26.3.1"}, "notes": ["A carrier's mass is the harmonic mean over directions.", "The distance to the next band is the least at one k-point, among the states within 0.1 eV of the edge.", "Coordinates of k are in the reciprocal axes of the conventional cell.", "The remaining notes are on the crystal's structure and ground state.", "The gap of an oxide of Zn, Cd, In or tetravalent Sn in r²SCAN is often half the real one."], "caution": "Some of these results are doubtful; see the notes after them.", "values": {"electron_mass_mₑ": 0.19, "electron_masses_by_direction_mₑ": {"along b": 0.18, "along c": 0.19, "along a": 0.2}, "electron_density_of_states_mass_mₑ": 0.18, "effective_density_of_conduction_states_at_300_K_per_cm3": 2e+18, "conduction_bottom_at": "Γ", "distance_to_the_next_conduction_band_eV": 2.94, "hole_mass_mₑ": 2.9, "hole_masses_by_direction_mₑ": {"along a": 1.8, "along c": 2.3, "along b": 41}, "hole_density_of_states_mass_mₑ": 7.4, "effective_density_of_valence_states_at_300_K_per_cm3": 5.1e+20, "valence_top_at": "zone-boundary point k = (0, 0, 0.5)", "distance_to_the_next_valence_band_eV": 0.0}, "measured": ["Measured on Cd2SnO4 (alloy, Fd-3m): electron mass 0.33 m_e (film, conductivity).", "Measured on Cd2SnO4 (Fd-3m): electron mass 0.22 m_e (film, method of four coefficients).", "Measured on Cd2SnO4 (phase not stated): electron mass 0.36 m_e (film, 7e+20 carriers per cm³, 298 K, degenerate n-type, sputtered, from real permittivity, optical Drude analysis).", "Measured on Cd2SnO4 (phase not stated): electron mass 0.34 m_e (film, 298 K, degenerate n-type, sputtered, method of four coefficients).", "Measured on Cd2SnO4 (phase not stated): electron mass 0.39 m_e (film, 7e+20 carriers per cm³, 298 K, degenerate n-type, sputtered, from imaginary permittivity, optical Drude analysis)."], "structure": {"cell": {"a": 5.586, "b": 9.935, "c": 3.2}, "sites": [["Cd", "4g", 0.06, 0.3233, 0], ["Sn", "2b", 0, 0, 0.5], ["O", "4g", 0.2343, 0.0408, 0], ["O", "4h", 0.1361, 0.8082, 0.5]], "relaxed_in": "r²SCAN", "starting_structure": "a measured one from the Crystallography Open Database"}, "ground_state": {"method": "r²SCAN", "program": "dft", "energy_above_hull_meV_per_atom": 0, "magnetic_order": "none"}, "notes_on_the_results": {"notes": ["The gap of these bands, 1.13 eV, is well under HSE06's with spin–orbit coupling, 2.05, so a light band's mass is probably too light."], "on_the_method": {"known_error": "These bands' gap is far from HSE06's, which our tests don't cover, and a light band's mass can then be off by a factor of two or more."}}, "run_times": {"this_property": ["r²SCAN single point with band energies, 3 runs (14 atoms, 60 k-points): from 7 s (bands at 1 k-point) to 13 s (bands at 84 k-points) on 4 vCPUs (AMD EPYC), summing to 33 s.", "r²SCAN single point with band energies, 4 runs (14 atoms, 60 k-points): from 9 s (bands at 320 k-points) to 15 s (bands at 279 k-points) on 16 vCPUs, summing to 45 s.", "BoltzTraP2, band interpolation and Boltzmann transport (14 atoms, 5 bands, 639 irreducible k-points): 31 s on 4 vCPUs (AMD EPYC).", "Together these used 16 vCPU-minutes."]}}